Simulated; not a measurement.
{"material": "amorphous Zr₀.₈Hf₀.₂O₁.₂₂N₀.₅₂ on Ge", "family": "amorphous insulators on silicon, germanium and other cubic channels", "design": {"channel": "Ge", "host": "Zr", "guest": "Hf", "share": 0.2, "nitrogen": 0.3}, "what": "one periodic stack of amorphous Zr₀.₈Hf₀.₂O₁.₂₂N₀.₅₂ and Ge(001), with two interfaces", "formula": "Hf9Zr37Ge88N28O66", "method": "A stack is periodic, with two abrupt interfaces on Ge(001), and has no native oxide, interlayer, hydrogen or fixed charge. The insulator has just enough extra anions to take the electrons of the faces' cut bonds. The insulator was melted and quenched between the faces by the learned potential PET-MAD, with every mass set to 25 u, under restraints that keep the channel whole, its back bonds free of anions, the anions apart and the film unpolarised. Then r²SCAN relaxed it for up to about eight steps at one k-point, with the channel's inner planes held, and lined up the two sides by the potentials at their atoms. The insulator's edges are medians over 6 cells of the glass alone, which PET-MAD quenched and r²SCAN relaxed. They are from PBE0 with 1/ε∞ of exact exchange, in one snapshot of PET-MAD's zero-point and 300 K vibrations. The channel's edges are HSE06's at r²SCAN's lattice, with the valence edge raised as spin–orbit coupling raises r²SCAN's. The code is our DFT code, but for the channel's lattice and spin–orbit shift and the glass's ε∞, which are VASP's.", "check_against_measurements": {"summary": "This method failed its check, against internal photoemission from one group on 12 channels and photoemission from seven groups on silicon. Between channels, a change in the insulator's conduction edge over the channel's valence edge was 0.68 eV off (root mean square), where 0.5 was allowed and predicting no change gives 0.70. A change of insulator was 0.69 eV off for electrons, against 0.64, and 0.87 for holes, against 0.92. Without silica, both were about twice as far off as predicting no change. Against internal photoemission, the conduction edges of insulators other than silica lay 0.5 eV too low on silicon, on average, and 0.5 eV too high on germanium. Barriers for holes were 0.7 eV too high on average, and Al₂O₃'s and HfO₂'s on silicon 0.9 to 2.3 eV too high. Nine of the alloy channels weren't compared, SiGe among them. The channel's gap, which the barrier for electrons subtracts, is unchecked, as are the density, the permittivity and the bonds.", "properties": {}}, "caveats": ["The potential feels no long-range field, and it sets where the ions near the interface end up, and so the interface's dipole. Melting eight pairs again in r²SCAN moved their mean barriers by up to 0.7 eV, and the standard errors leave that out.", "A stack has a gap if r²SCAN gives it over 0.3 eV at its one k-point. The others are averaged in, and the mean is unsound if they are the majority.", "By our own rule, a cell is partly crystallised if its cations' strongest Bragg peak is over half a perfect crystal's. Glassy ones have 0.15 to 0.4 of it, and some lie between.", "The hybrid's gaps of these glasses can miss those of real films by about 2 eV either way. Silica's is 9.9 eV against a measured 8.9 (Afanas'ev and Stesmans, 2000)."], "this_stack": {"electron_barrier_ev": 1.547, "hole_barrier_ev": 1.823, "r2scan_gap_at_one_k_point_ev": 0.13}, "mean_of_all_stacks": {"electron_barrier_ev": 1.471, "hole_barrier_ev": 1.901, "percent_with_a_gap": 60.0}, "partly_crystallised": false, "strongest_bragg_peak_of_the_cations": 0.379, "mean_atom_of_the_channel_faces": {"bonds_to_insulator_anions": 1.875, "bonds_to_insulator_cations": 0.0, "bonds_along_the_face": 0.0, "share_with_under_four_bonds": 0.188}, "largest_force_left_ev_angstrom": 0.039, "quench_ps": 14.1, "structure_from_learned_potential": {"lattice_angstrom": [[11.361, 0.0, 0.0], [0.0, 11.361, 0.0], [0.0, 0.0, 31.47]], "sites_fractional": [["Ge", 0.9807, 0.9743, 0.4628], ["Ge", 0.2667, 0.2703, 0.4495], ["Ge", 0.973, 0.4933, 0.4485], ["Ge", 0.1848, 0.6898, 0.448], ["Ge", 0.4957, 0.0235, 0.4625], ["Ge", 0.7848, 0.2832, 0.4569], ["Ge", 0.4872, 0.4515, 0.4542], ["Ge", 0.776, 0.7597, 0.4504], ["Ge", 0.1181, 0.3755, 0.4069], ["Ge", 0.376, 0.1254, 0.4075], ["Ge", 0.1201, 0.8758, 0.4113], ["Ge", 0.3719, 0.6122, 0.4145], ["Ge", 0.6323, 0.3612, 0.406], ["Ge", 0.8828, 0.124, 0.4134], ["Ge", 0.6202, 0.8837, 0.4167], ["Ge", 0.8657, 0.6221, 0.4001], ["Ge", 0.9995, 0.2446, 0.3628], ["Ge", 0.2502, 0.9953, 0.3634], ["Ge", 0.0004, 0.751, 0.3614], ["Ge", 0.2475, 0.4995, 0.3626], ["Ge", 0.5009, 0.2462, 0.3608], ["Ge", 0.7483, 0.0035, 0.366], ["Ge", 0.4964, 0.7513, 0.3675], ["Ge", 0.7422, 0.4943, 0.3595], ["Ge", 0.125, 0.125, 0.3159], ["Ge", 0.375, 0.375, 0.3159], ["Ge", 0.125, 0.625, 0.3159], ["Ge", 0.375, 0.875, 0.3159], ["Ge", 0.625, 0.125, 0.3159], ["Ge", 0.875, 0.375, 0.3159], ["Ge", 0.625, 0.625, 0.3159], ["Ge", 0.875, 0.875, 0.3159], ["Ge", 0.0, 0.0, 0.2708], ["Ge", 0.25, 0.25, 0.2708], ["Ge", 0.0, 0.5, 0.2708], ["Ge", 0.25, 0.75, 0.2708], ["Ge", 0.5, 0.0, 0.2708], ["Ge", 0.75, 0.25, 0.2708], ["Ge", 0.5, 0.5, 0.2708], ["Ge", 0.75, 0.75, 0.2708], ["Ge", 0.125, 0.375, 0.2256], ["Ge", 0.375, 0.125, 0.2256], ["Ge", 0.125, 0.875, 0.2256], ["Ge", 0.375, 0.625, 0.2256], ["Ge", 0.625, 0.375, 0.2256], ["Ge", 0.875, 0.125, 0.2256], ["Ge", 0.625, 0.875, 0.2256], ["Ge", 0.875, 0.625, 0.2256], ["Ge", 0.0, 0.25, 0.1805], ["Ge", 0.25, 0.0, 0.1805], ["Ge", 0.0, 0.75, 0.1805], ["Ge", 0.25, 0.5, 0.1805], ["Ge", 0.5, 0.25, 0.1805], ["Ge", 0.75, 0.0, 0.1805], ["Ge", 0.5, 0.75, 0.1805], ["Ge", 0.75, 0.5, 0.1805], ["Ge", 0.125, 0.125, 0.1354], ["Ge", 0.375, 0.375, 0.1354], ["Ge", 0.125, 0.625, 0.1354], ["Ge", 0.375, 0.875, 0.1354], ["Ge", 0.625, 0.125, 0.1354], ["Ge", 0.875, 0.375, 0.1354], ["Ge", 0.625, 0.625, 0.1354], ["Ge", 0.875, 0.875, 0.1354], ["Ge", 0.995, 0.0111, 0.0911], ["Ge", 0.2494, 0.251, 0.0885], ["Ge", 0.0052, 0.4981, 0.0904], ["Ge", 0.2524, 0.748, 0.0884], ["Ge", 0.4955, 0.0104, 0.0896], ["Ge", 0.7551, 0.2445, 0.0903], ["Ge", 0.5048, 0.4982, 0.0886], ["Ge", 0.7474, 0.7543, 0.0895], ["Ge", 0.1376, 0.3853, 0.0436], ["Ge", 0.3765, 0.1366, 0.0401], ["Ge", 0.124, 0.8901, 0.0491], ["Ge", 0.3802, 0.6174, 0.0416], ["Ge", 0.6436, 0.3775, 0.0458], ["Ge", 0.8813, 0.1339, 0.041], ["Ge", 0.6315, 0.8958, 0.0463], ["Ge", 0.8818, 0.6276, 0.0479], ["Ge", 0.9887, 0.2901, 0.9972], ["Ge", 0.2692, 0.981, 0.9986], ["Ge", 0.9789, 0.783, 0.0059], ["Ge", 0.2704, 0.4852, 0.9905], ["Ge", 0.5366, 0.2461, 0.9965], ["Ge", 0.7762, 0.9907, 0.9926], ["Ge", 0.4886, 0.7807, 0.005], ["Ge", 0.7829, 0.4909, 0.9999], ["Zr", 0.174, 0.9848, 0.8515], ["N", 0.9118, 0.4198, 0.9745], ["O", 0.5614, 0.4623, 0.5055], ["N", 0.4563, 0.2747, 0.7212], ["N", 0.4812, 0.0585, 0.5175], ["O", 0.1463, 0.244, 0.6435], ["O", 0.594, 0.6076, 0.8095], ["Hf", 0.1973, 0.8356, 0.6012], ["O", 0.0162, 0.4003, 0.8846], ["N", 0.632, 0.3793, 0.7934], ["Zr", 0.828, 0.6704, 0.8452], ["N", 0.1647, 0.645, 0.7479], ["Hf", 0.924, 0.9995, 0.5723], ["O", 0.5415, 0.0427, 0.6082], ["O", 0.0183, 0.1617, 0.5822], ["N", 0.8822, 0.6017, 0.5583], ["Hf", 0.2699, 0.2203, 0.8098], ["O", 0.2797, 0.1068, 0.706], ["N", 0.8466, 0.8427, 0.9783], ["O", 0.3444, 0.9384, 0.638], ["N", 0.0715, 0.6066, 0.4759], ["Zr", 0.1626, 0.5979, 0.6819], ["Zr", 0.6693, 0.9269, 0.7545], ["Zr", 0.9139, 0.5, 0.6113], ["N", 0.0081, 0.2233, 0.7147], ["Zr", 0.498, 0.03, 0.8257], ["Zr", 0.222, 0.7417, 0.9305], ["O", 0.9189, 0.7319, 0.7039], ["Zr", 0.3433, 0.6685, 0.7499], ["O", 0.0042, 0.6566, 0.8218], ["Hf", 0.6685, 0.1434, 0.9186], ["N", 0.2024, 0.8612, 0.804], ["O", 0.5672, 0.746, 0.6421], ["O", 0.3651, 0.4848, 0.5842], ["O", 0.2567, 0.9805, 0.5622], ["N", 0.3519, 0.6294, 0.6814], ["O", 0.5763, 0.3039, 0.944], ["Zr", 0.1809, 0.6997, 0.8318], ["Zr", 0.2269, 0.9663, 0.752], ["Zr", 0.4226, 0.9383, 0.9202], ["O", 0.2059, 0.3253, 0.7677], ["Hf", 0.7383, 0.5076, 0.5298], ["Zr", 0.8863, 0.3749, 0.7163], ["Zr", 0.7134, 0.7583, 0.5659], ["O", 0.8115, 0.2479, 0.7595], ["O", 0.8863, 0.0468, 0.6547], ["O", 0.0159, 0.0391, 0.8814], ["N", 0.8578, 0.4841, 0.7729], ["Hf", 0.4237, 0.4394, 0.6914], ["O", 0.5109, 0.495, 0.877], ["Zr", 0.6816, 0.554, 0.7593], ["Zr", 0.727, 0.7224, 0.9379], ["O", 0.1265, 0.8345, 0.8835], ["Zr", 0.027, 0.2243, 0.887], ["N", 0.3779, 0.3526, 0.4792], ["N", 0.6449, 0.192, 0.6699], ["O", 0.7776, 0.4037, 0.5804], ["O", 0.8293, 0.9963, 0.7738], ["O", 0.1841, 0.1934, 0.8642], ["Zr", 0.9432, 0.9115, 0.9171], ["Zr", 0.7996, 0.3538, 0.8198], ["Hf", 0.4345, 0.3637, 0.5441], ["O", 0.5809, 0.8566, 0.5501], ["N", 0.5486, 0.8688, 0.8063], ["O", 0.3823, 0.2903, 0.6424], ["O", 0.1256, 0.7588, 0.655], ["N", 0.5677, 0.2873, 0.5772], ["Zr", 0.4483, 0.1481, 0.6734], ["O", 0.7257, 0.2813, 0.8804], ["Zr", 0.6289, 0.1424, 0.5492], ["N", 0.3746, 0.7797, 0.8944], ["O", 0.8023, 0.7037, 0.7834], ["O", 0.1006, 0.4942, 0.6201], ["Zr", 0.9737, 0.1984, 0.6455], ["O", 0.0647, 0.8111, 0.958], ["Zr", 0.7361, 0.7312, 0.6733], ["O", 0.1176, 0.7543, 0.5555], ["O", 0.4614, 0.5157, 0.7484], ["Zr", 0.4996, 0.7271, 0.846], ["Zr", 0.0224, 0.5263, 0.9263], ["Zr", 0.4396, 0.9386, 0.5718], ["O", 0.6599, 0.7013, 0.8805], ["N", 0.5624, 0.0331, 0.8881], ["O", 0.2437, 0.4225, 0.6834], ["O", 0.3443, 0.0084, 0.8655], ["O", 0.8062, 0.5838, 0.6495], ["O", 0.0094, 0.5055, 0.7061], ["Zr", 0.6959, 0.0205, 0.6505], ["Zr", 0.9686, 0.6295, 0.7561], ["O", 0.3688, 0.7618, 0.5886], ["Zr", 0.159, 0.1214, 0.5417], ["O", 0.9307, 0.2211, 0.8278], ["O", 0.765, 0.0765, 0.5846], ["O", 0.7404, 0.6813, 0.4989], ["O", 0.2613, 0.0159, 0.9433], ["Zr", 0.4698, 0.4603, 0.8153], ["N", 0.0191, 0.0204, 0.5165], ["N", 0.3538, 0.6288, 0.8165], ["O", 0.8449, 0.8275, 0.8779], ["O", 0.0434, 0.2217, 0.9507], ["O", 0.8982, 0.6394, 0.916], ["O", 0.6062, 0.1107, 0.9808], ["O", 0.7139, 0.2083, 0.4993], ["N", 0.6903, 0.5541, 0.9578], ["O", 0.1194, 0.0844, 0.793], ["O", 0.7766, 0.9029, 0.6991], ["Zr", 0.4417, 0.8396, 0.6754], ["O", 0.6338, 0.7067, 0.7244], ["O", 0.5455, 0.4791, 0.6472], ["O", 0.0645, 0.9578, 0.7205], ["O", 0.1642, 0.6123, 0.8914], ["O", 0.7789, 0.4985, 0.8604], ["O", 0.1574, 0.5932, 0.9711], ["O", 0.4087, 0.3005, 0.8301], ["O", 0.3514, 0.8435, 0.7316], ["Hf", 0.4792, 0.6184, 0.6071], ["O", 0.2704, 0.2768, 0.5616], ["Zr", 0.6508, 0.442, 0.9055], ["N", 0.3562, 0.8503, 0.9826], ["Zr", 0.9731, 0.8864, 0.6757], ["Hf", 0.2367, 0.3721, 0.6144], ["Zr", 0.9458, 0.1223, 0.7709], ["O", 0.1887, 0.1791, 0.4847], ["N", 0.5558, 0.9687, 0.6961], ["Zr", 0.6743, 0.3501, 0.6336], ["Zr", 0.1877, 0.2576, 0.7092], ["O", 0.3483, 0.0743, 0.7873], ["N", 0.8114, 0.0442, 0.9383], ["O", 0.0451, 0.9335, 0.6146], ["O", 0.5741, 0.8041, 0.9563], ["O", 0.6984, 0.4126, 0.7095], ["N", 0.9123, 0.8294, 0.4667], ["O", 0.7718, 0.8423, 0.6229], ["N", 0.6207, 0.6027, 0.5713], ["Zr", 0.625, 0.2554, 0.7421], ["N", 0.8674, 0.339, 0.6497], ["Zr", 0.9757, 0.7185, 0.5222], ["O", 0.867, 0.848, 0.5488], ["N", 0.8527, 0.4183, 0.4804], ["O", 0.6082, 0.0923, 0.7763]]}, "structure_after_r2scan": {"lattice_angstrom": [[11.361, 0.0, 0.0], [0.0, 11.361, 0.0], [0.0, 0.0, 31.47]], "sites_fractional": [["Ge", 0.9724, 0.9723, 0.4625], ["Ge", 0.2576, 0.2656, 0.448], ["Ge", 0.9656, 0.4887, 0.4476], ["Ge", 0.1811, 0.6872, 0.4481], ["Ge", 0.4872, 0.0276, 0.4609], ["Ge", 0.7771, 0.2798, 0.4559], ["Ge", 0.4775, 0.4472, 0.453], ["Ge", 0.7682, 0.7579, 0.4487], ["Ge", 0.113, 0.3734, 0.4059], ["Ge", 0.3688, 0.1265, 0.4046], ["Ge", 0.1163, 0.8737, 0.411], ["Ge", 0.3703, 0.611, 0.413], ["Ge", 0.6268, 0.3622, 0.4053], ["Ge", 0.8787, 0.1238, 0.4124], ["Ge", 0.6156, 0.8827, 0.4143], ["Ge", 0.8614, 0.6213, 0.3988], ["Ge", 0.9963, 0.243, 0.3618], ["Ge", 0.2463, 0.9918, 0.3626], ["Ge", 0.999, 0.7484, 0.3614], ["Ge", 0.2444, 0.4977, 0.3626], ["Ge", 0.4993, 0.2451, 0.3603], ["Ge", 0.7467, 0.0023, 0.3656], ["Ge", 0.4942, 0.7501, 0.3663], ["Ge", 0.7396, 0.4919, 0.3587], ["Ge", 0.125, 0.125, 0.3159], ["Ge", 0.375, 0.375, 0.3159], ["Ge", 0.125, 0.625, 0.3159], ["Ge", 0.375, 0.875, 0.3159], ["Ge", 0.625, 0.125, 0.3159], ["Ge", 0.875, 0.375, 0.3159], ["Ge", 0.625, 0.625, 0.3159], ["Ge", 0.875, 0.875, 0.3159], ["Ge", 0.0, 0.0, 0.2708], ["Ge", 0.25, 0.25, 0.2708], ["Ge", 0.0, 0.5, 0.2708], ["Ge", 0.25, 0.75, 0.2708], ["Ge", 0.5, 0.0, 0.2708], ["Ge", 0.75, 0.25, 0.2708], ["Ge", 0.5, 0.5, 0.2708], ["Ge", 0.75, 0.75, 0.2708], ["Ge", 0.125, 0.375, 0.2256], ["Ge", 0.375, 0.125, 0.2256], ["Ge", 0.125, 0.875, 0.2256], ["Ge", 0.375, 0.625, 0.2256], ["Ge", 0.625, 0.375, 0.2256], ["Ge", 0.875, 0.125, 0.2256], ["Ge", 0.625, 0.875, 0.2256], ["Ge", 0.875, 0.625, 0.2256], ["Ge", 0.0, 0.25, 0.1805], ["Ge", 0.25, 0.0, 0.1805], ["Ge", 0.0, 0.75, 0.1805], ["Ge", 0.25, 0.5, 0.1805], ["Ge", 0.5, 0.25, 0.1805], ["Ge", 0.75, 0.0, 0.1805], ["Ge", 0.5, 0.75, 0.1805], ["Ge", 0.75, 0.5, 0.1805], ["Ge", 0.125, 0.125, 0.1354], ["Ge", 0.375, 0.375, 0.1354], ["Ge", 0.125, 0.625, 0.1354], ["Ge", 0.375, 0.875, 0.1354], ["Ge", 0.625, 0.125, 0.1354], ["Ge", 0.875, 0.375, 0.1354], ["Ge", 0.625, 0.625, 0.1354], ["Ge", 0.875, 0.875, 0.1354], ["Ge", 0.9961, 0.0098, 0.0909], ["Ge", 0.2498, 0.2496, 0.0885], ["Ge", 0.0041, 0.4979, 0.0902], ["Ge", 0.2522, 0.748, 0.0883], ["Ge", 0.4976, 0.0079, 0.0893], ["Ge", 0.7541, 0.2444, 0.0902], ["Ge", 0.5038, 0.4978, 0.0888], ["Ge", 0.7477, 0.7539, 0.0897], ["Ge", 0.135, 0.3822, 0.0438], ["Ge", 0.3749, 0.1311, 0.0396], ["Ge", 0.1209, 0.8859, 0.0481], ["Ge", 0.3765, 0.6143, 0.0417], ["Ge", 0.6412, 0.3761, 0.0452], ["Ge", 0.8788, 0.131, 0.0406], ["Ge", 0.6321, 0.8927, 0.0453], ["Ge", 0.8772, 0.6237, 0.047], ["Ge", 0.9857, 0.287, 0.9972], ["Ge", 0.2656, 0.9758, 0.9982], ["Ge", 0.9744, 0.7794, 0.0056], ["Ge", 0.2707, 0.4776, 0.9916], ["Ge", 0.5377, 0.2384, 0.9976], ["Ge", 0.7744, 0.9901, 0.9918], ["Ge", 0.485, 0.7788, 0.0056], ["Ge", 0.7799, 0.487, 0.9987], ["Zr", 0.1699, 0.9822, 0.851], ["N", 0.908, 0.4147, 0.973], ["O", 0.5517, 0.4574, 0.5034], ["N", 0.448, 0.2759, 0.7203], ["N", 0.4664, 0.0603, 0.5148], ["O", 0.1343, 0.2423, 0.6418], ["O", 0.5839, 0.6066, 0.8092], ["Hf", 0.188, 0.8286, 0.5999], ["O", 0.0061, 0.3932, 0.8825], ["N", 0.6222, 0.3788, 0.793], ["Zr", 0.8194, 0.6669, 0.8453], ["N", 0.1541, 0.6415, 0.7467], ["Hf", 0.9131, 0.9974, 0.5724], ["O", 0.5321, 0.0366, 0.6045], ["O", 0.0101, 0.1554, 0.5807], ["N", 0.8729, 0.5973, 0.5555], ["Hf", 0.2562, 0.221, 0.8086], ["O", 0.2711, 0.1045, 0.7042], ["N", 0.8429, 0.8391, 0.9771], ["O", 0.3346, 0.9212, 0.6344], ["N", 0.061, 0.6091, 0.4715], ["Zr", 0.1516, 0.5939, 0.6814], ["Zr", 0.659, 0.9278, 0.7535], ["Zr", 0.904, 0.4988, 0.6109], ["N", 0.9952, 0.2204, 0.7126], ["Zr", 0.4891, 0.029, 0.8262], ["Zr", 0.2184, 0.7321, 0.9303], ["O", 0.9055, 0.7295, 0.7022], ["Zr", 0.3319, 0.6668, 0.7497], ["O", 0.9944, 0.6552, 0.8202], ["Hf", 0.6652, 0.1386, 0.9182], ["N", 0.1898, 0.8604, 0.8028], ["O", 0.5528, 0.7438, 0.6398], ["O", 0.3553, 0.4807, 0.5821], ["O", 0.2474, 0.9756, 0.5599], ["N", 0.3408, 0.6271, 0.6805], ["O", 0.5712, 0.2972, 0.9444], ["Zr", 0.1696, 0.698, 0.8312], ["Zr", 0.2157, 0.9657, 0.7513], ["Zr", 0.4197, 0.9319, 0.9213], ["O", 0.1939, 0.3239, 0.7652], ["Hf", 0.7251, 0.5047, 0.5297], ["Zr", 0.8747, 0.3738, 0.7158], ["Zr", 0.7014, 0.7598, 0.5628], ["O", 0.8007, 0.2461, 0.7589], ["O", 0.8779, 0.0403, 0.6485], ["O", 0.0091, 0.033, 0.8796], ["N", 0.847, 0.4821, 0.7718], ["Hf", 0.4126, 0.4421, 0.6907], ["O", 0.5031, 0.4927, 0.8769], ["Zr", 0.6696, 0.5556, 0.759], ["Zr", 0.722, 0.7204, 0.9377], ["O", 0.126, 0.8302, 0.8827], ["Zr", 0.0169, 0.217, 0.8874], ["N", 0.3671, 0.3505, 0.4767], ["N", 0.6351, 0.1912, 0.6663], ["O", 0.768, 0.4026, 0.5792], ["O", 0.8177, 0.995, 0.772], ["O", 0.1746, 0.1864, 0.8632], ["Zr", 0.9416, 0.9061, 0.9171], ["Zr", 0.7914, 0.3525, 0.8201], ["Hf", 0.4213, 0.3581, 0.5428], ["O", 0.5715, 0.8577, 0.5446], ["N", 0.5405, 0.8687, 0.8054], ["O", 0.3707, 0.2884, 0.6413], ["O", 0.114, 0.7522, 0.6527], ["N", 0.5569, 0.2865, 0.5748], ["Zr", 0.44, 0.1517, 0.6743], ["O", 0.7189, 0.2779, 0.88], ["Zr", 0.6164, 0.1394, 0.5481], ["N", 0.3725, 0.7717, 0.8956], ["O", 0.7918, 0.7005, 0.7826], ["O", 0.0899, 0.4917, 0.6183], ["Zr", 0.9622, 0.1966, 0.6446], ["O", 0.0609, 0.8019, 0.9572], ["Zr", 0.725, 0.7326, 0.6716], ["O", 0.1111, 0.7489, 0.5524], ["O", 0.4533, 0.5155, 0.7478], ["Zr", 0.4924, 0.7278, 0.8461], ["Zr", 0.0163, 0.5181, 0.9251], ["Zr", 0.4281, 0.9298, 0.5704], ["O", 0.6537, 0.7023, 0.8798], ["N", 0.5572, 0.029, 0.8882], ["O", 0.2326, 0.4201, 0.6817], ["O", 0.3414, 0.9946, 0.8654], ["O", 0.792, 0.5849, 0.6466], ["O", 0.9955, 0.5052, 0.7046], ["Zr", 0.6841, 0.0202, 0.6484], ["Zr", 0.9565, 0.6281, 0.7554], ["O", 0.3586, 0.7536, 0.582], ["Zr", 0.1513, 0.1177, 0.5405], ["O", 0.9202, 0.2176, 0.8271], ["O", 0.754, 0.0749, 0.5814], ["O", 0.7311, 0.6775, 0.496], ["O", 0.2578, 0.0105, 0.9427], ["Zr", 0.458, 0.4618, 0.8158], ["N", 0.0095, 0.0185, 0.5154], ["N", 0.3449, 0.6292, 0.8155], ["O", 0.8415, 0.8213, 0.8787], ["O", 0.0403, 0.219, 0.9503], ["O", 0.8918, 0.6296, 0.9142], ["O", 0.6089, 0.1041, 0.9809], ["O", 0.7006, 0.2021, 0.4961], ["N", 0.686, 0.5504, 0.9567], ["O", 0.1087, 0.0849, 0.7901], ["O", 0.7669, 0.9033, 0.6963], ["Zr", 0.4337, 0.8372, 0.6759], ["O", 0.6219, 0.7074, 0.7225], ["O", 0.5325, 0.4781, 0.6456], ["O", 0.0573, 0.9537, 0.7175], ["O", 0.1553, 0.6077, 0.8895], ["O", 0.7675, 0.4962, 0.8597], ["O", 0.1587, 0.5821, 0.9687], ["O", 0.3951, 0.3019, 0.828], ["O", 0.3391, 0.8419, 0.7307], ["Hf", 0.4685, 0.616, 0.6047], ["O", 0.2586, 0.2735, 0.5599], ["Zr", 0.6416, 0.4369, 0.9062], ["N", 0.3513, 0.8441, 0.9827], ["Zr", 0.9643, 0.8819, 0.674], ["Hf", 0.2258, 0.37, 0.6133], ["Zr", 0.9347, 0.1211, 0.7709], ["O", 0.1806, 0.1721, 0.4822], ["N", 0.5452, 0.9702, 0.6937], ["Zr", 0.6649, 0.3508, 0.6338], ["Zr", 0.1765, 0.2549, 0.7075], ["O", 0.3348, 0.0735, 0.7886], ["N", 0.8105, 0.0417, 0.9369], ["O", 0.0363, 0.9248, 0.6121], ["O", 0.5699, 0.8019, 0.9561], ["O", 0.6885, 0.4104, 0.7079], ["N", 0.9048, 0.8274, 0.4642], ["O", 0.7554, 0.8408, 0.6196], ["N", 0.61, 0.6032, 0.5683], ["Zr", 0.6148, 0.2578, 0.7439], ["N", 0.8581, 0.3392, 0.6481], ["Zr", 0.966, 0.7169, 0.5216], ["O", 0.8576, 0.8461, 0.5461], ["N", 0.8463, 0.414, 0.4784], ["O", 0.5959, 0.0913, 0.775]]}, "definitions": "The barrier for holes is the channel's valence edge less the insulator's, and that for electrons is the insulator's conduction edge less the channel's. By our own rule, the glass's valence edge passes over one filled level for every 20 anions, which in oxides usually puts it 0.2 to 0.7 eV under the highest, and with nitrogen can put it further. Its conduction edge passes over up to as many empty levels that are spread over fewer than ten atoms.", "run_times": ["r²SCAN and HSE06 on the channel's crystal in our DFT code (8 atoms): 44 s on 16 vCPUs (Intel Xeon).", "melt, quench and vibrations of the glass with PET-MAD, 6 runs (96 atoms): 1,234 to 2,062 s each on 4 vCPUs (AMD EPYC, Intel Xeon).", "r²SCAN relaxation of the glass in our DFT code, 6 runs (96 atoms): 210 to 703 s each on 16 vCPUs (AMD EPYC, Intel Xeon).", "levels of the glass in our DFT code, once with HSE06 and twice with dielectric-dependent PBE0, 6 runs (96 atoms): 245 to 537 s each on 16 vCPUs (AMD EPYC, Intel Xeon).", "melt and quench of the insulator on the channel with PET-MAD, 10 runs (228 atoms): 616 to 1,154 s each on 16 vCPUs (AMD EPYC, Intel Xeon).", "r²SCAN relaxation of the stack in our DFT code, 10 runs (228 atoms): 273 to 1,086 s each on 16 vCPUs (AMD EPYC, Intel Xeon)."]}